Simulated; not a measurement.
{"formula": "ZnAl2S4", "space_group": "I-4", "property": "relaxed structure and formation energy", "method": {"name": "r²SCAN", "program": "dft", "known_error": "On compounds other than oxides and halides in our tests, it missed measured formation enthalpies by 0.06 eV per atom and volumes by 1.6% on average. Its competing phases and elements may have used any of our builds. Put on one zero, their energies agreed within 0.13 meV per atom in nine of ten, but about one magnetic run in fifty ended in another state."}, "notes": ["A learned potential took the relaxation's first steps, and DFT finished it. No distortion of lower symmetry was looked for, except any that an order of spins or orbitals brings, so the crystal may be unstable against one.", "The hull is built from a list of measured and predicted phases of these elements, in the same method. Most of those were relaxed by a learned potential and then loosely by DFT, which in a few left the potential's cell as it was.", "A label such as Al1 counts that element's sites, in the structure's order.", "The formation energy is relative to hcp Zn, fcc Al and orthorhombic S₈.", "The relaxed crystal is itself among the listed phases, one from the Materials Project.", "The gap in r²SCAN is typically 20 to 30% too narrow, by our tests."], "structure": {"cell": {"a": 5.314, "c": 10.348}, "sites": [["Zn", "2a", 0, 0, 0], ["Al", "2b", 0, 0, 0.5], ["Al", "2c", 0, 0.5, 0.25], ["S", "8g", 0.2434, 0.2433, 0.6291]], "relaxed_in": "r²SCAN", "before_relaxation": {"source": "a calculated one from the Open Quantum Materials Database", "space_group": "I-4", "cell": {"a": 5.347, "c": 10.363}, "sites": [["Zn", "2a", 0, 0, 0], ["Al", "2b", 0, 0, 0.5], ["Al", "2c", 0, 0.5, 0.25], ["S", "8g", 0.2423, 0.2432, 0.6296]]}}, "values": {"formation_energy_eV_per_atom": -1.199, "energy_above_hull_meV_per_atom": 0, "cohesive_energy_eV_per_atom": 4.12, "band_gap_eV": 3.67, "gap_is_direct": false, "least_direct_gap_eV": 3.75, "density_g_per_cm3": 2.81, "volume_Å3_per_atom": 20.87, "magnetic_order": "none", "dimensions_of_bonding": 3, "is_polar": false, "nearest_neighbours_Å": {"Al–S": 2.26, "Zn–S": 2.35}, "neighbours": {"Zn": "4 S at 2.35 Å [ZnS₄ tetrahedron]", "Al1": "4 S at 2.26 Å [AlS₄ tetrahedron]", "Al2": "4 S at 2.26 Å [AlS₄ tetrahedron]", "S": "2 Al at 2.26 Å and 1 Zn at 2.35 Å"}, "shortest_distances_of_other_pairs_Å": {"Zn–Al": 3.71, "Al–Al": 3.71}, "lowest_mixture_of_other_formulas": [{"formula": "Zn2Al2S5", "space_group": "P2_1", "share_of_atoms": 0.643, "formation_energy_eV_per_atom": -1.14, "structure_is_from": "the Materials Project"}, {"formula": "Al2S3", "space_group": "I4_1/amd", "share_of_atoms": 0.357, "formation_energy_eV_per_atom": -1.244, "structure_is_from": "the Materials Project"}], "energy_above_that_mixture_meV_per_atom": -23}, "measured": ["Measured on ZnAl2S4 (layered hexagonal): band gap 4.36 eV.", "Measured on ZnAl2S4 (wurtzite, P63mc): density 2.727 g/cm³ (prepared at 1100 C, X-ray diffraction).", "Measured on ZnAl2S4 (P63mc): density 2.6 g/cm³.", "Measured on ZnAl2S4 (β', P63mc): density 2.63 g/cm³ (298 K).", "Measured on Al2ZnS4 (Fd-3m): volume 17.88 Å³/atom (diffraction)."], "notes_on_the_results": {"notes": ["Through its 4 S, Zn shares corners with 8 Al. Through its 4 S, each Al shares corners with 4 Zn and 4 Al (Al–S–Al 110°).", "Another structure of this formula, a measured one (COD 2310489) in space group Fd-3m, lies 4 meV per atom below the crystal, which counts as a tie, and its volume is about 14% smaller.", "No moments survive from a start with parallel spins.", "The band gap is indirect, from the zone-boundary point k = (0.5, 0.5, 0) to Γ. The least direct gap lies at Γ. Here k is in the reciprocal axes of the conventional cell."]}, "run_times": {"relaxation_and_ground_state": ["The learned potential PET-MAD, first guess at the structure, which DFT may not use (7 atoms): 12 s on 4 vCPUs (AMD EPYC).", "r²SCAN single point, 2 runs (7 atoms): 8 s (245 k-points) and 11 s (75 k-points, spin-polarised) on 4 vCPUs (AMD EPYC).", "r²SCAN relaxation (7 atoms, 75 k-points, 3 steps): 7 s on 4 vCPUs (AMD EPYC).", "r²SCAN single point with band energies, 2 runs (7 atoms, 75 k-points): 7 s (bands at 8 k-points) and 14 s (bands at 81 k-points) on 4 vCPUs (AMD EPYC).", "Together these used 3.9 vCPU-minutes."]}}